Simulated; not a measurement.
{"formula": "NbIrP", "space_group": "P-62m", "property": "Mössbauer parameters", "of": {"nucleus": "193Ir"}, "method": {"name": "r²SCAN", "program": "dft", "known_error": "These runs use's own PAW data, which differ from the ground state's."}, "notes": ["Spin–orbit coupling is left out, which can move the gradients at and beside Ir. In our tests it moved some heavy elements' by next to nothing, and Bi's in Bi₂Se₃ by over half."], "caution": "The crystal's structure or ground state is in some doubt; see the notes after the results.", "structure": {"cell": {"a": 6.224, "c": 3.892}, "sites": [["Nb", "3f", 0.3992, 0, 0], ["Ir", "3g", 0.7323, 0, 0.5], ["P", "1a", 0, 0, 0], ["P", "2d", "1/3", "2/3", 0.5]], "relaxed_in": "r²SCAN", "starting_structure": "a calculated one from the Alexandria database"}, "values": {"sites": {"Ir": {"isomer_shift_mm_per_s": -0.38, "quadrupole_splitting_mm_per_s": -2.22, "Vzz_1e21_V_per_m2": -14.3, "asymmetry": 0.21, "Vzz_axis": "at right angles to c"}}}, "ground_state": {"method": "r²SCAN", "program": "dft", "energy_above_hull_meV_per_atom": 79, "magnetic_order": "none"}, "notes_on_the_results": {"notes": ["The parameters are for atoms at rest. Velocities are for the γ ray of 73 keV. The splitting has the sign of eQVzz, for the ground level's tabulated quadrupole moment Q of +751 mb (Stone, IAEA, INDC(NDS)-0833, 2021).", "By Löwdin's projections in the DFT code, Ir's d orbitals hold 8.06 electrons, and dxy + dx²−y² − (dxz + dyz)/2 − dz² is 0.00, with z along the axis of Vzz. These counts move charge from anions to cations, so they compare only between sites with like neighbours, and to about 0.03 electron. A positive imbalance makes Vzz more positive, but uneven p orbitals, which aren't counted, often outweigh it.", "The isomer shift is against Ir metal, from the density at the nucleus by a straight line that is fitted to the measured shifts of 7 sites. So few sites make the known error itself unsure, and five of them are complex ions, which we calculated in salts of our own choice.", "The remaining notes are on the crystal's structure and ground state.", "Another structure of this formula, one built by analogy with a form of NbRhP, in space group Pnma, lies 7 meV per atom below the crystal."]}, "run_times": {"this_property": ["r²SCAN single point with electric field gradients (9 atoms, 3,549 k-points): 1.7 min on 4 vCPUs (Intel Xeon).", "r²SCAN single point with electric field gradients on a coarser k-mesh as a check (9 atoms, 1,600 k-points): 84 s on 4 vCPUs (Intel Xeon).", "r²SCAN single point (9 atoms, 832 k-points): 44 s on 4 vCPUs (Intel Xeon).", "Together these used 15 vCPU-minutes."]}}